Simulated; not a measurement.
{"formula": "BaMoF7", "space_group": "P2_1/m", "property": "lattice thermal conductivity", "of": {"temperature_K": 300}, "method": {"name": "harmonic phonons by finite displacements in r²SCAN+U", "program": "Our DFT code for the forces and phonopy 4.13 for the interpolation, with our own scripts for the force constants and sums", "known_error": "In our tests of r²SCAN, 11 of 136 crystals with a measured structure had an imaginary mode, and in 7 crystals whose lowest mode was at 20i to 73i cm⁻¹, VASP's lay within 9 cm⁻¹ of it."}, "notes": ["Wavevectors q are in the reciprocal axes of the conventional cell.", "The remaining notes are on the crystal's structure and ground state.", "The gap in r²SCAN+U may be too narrow, but a U on Mo or W can also open a gap in a crystal that is really a metal.", "r²SCAN+U can choose the wrong magnetic order, or give one to a crystal that really has none.", "A U can give moments to a compound with one d electron that really has none, as it does the metal SrVO₃, and VO₂, whose ions really pair."], "caution": "Some of these results are doubtful; see the notes after them.", "structure": {"cell": {"a": 5.006, "b": 7.483, "c": 6.909, "beta": 94.16}, "sites": [["Ba", "2e", 0.0351, 0.25, 0.3015], ["Mo", "2e", 0.4556, 0.25, 0.776], ["F", "2e", 0.1513, 0.25, 0.9329], ["F", "2e", 0.5789, 0.25, 0.5125], ["F", "2e", 0.6144, 0.25, 0.0428], ["F", "4f", 0.1984, 0.0802, 0.6439], ["F", "4f", 0.3272, 0.5408, 0.2062]], "relaxed_in": "r²SCAN+U (U = 2.7 eV on Mo)", "starting_structure": "a guess, made by putting other elements into another crystal's structure, and relaxing or resizing it with learned potentials"}, "values": {"conductivity_W_per_m_K": null}, "ground_state": {"method": "r²SCAN+U", "program": "our DFT code", "energy_above_hull_meV_per_atom": 0, "magnetic_order": "ferromagnetic", "kind_of_order_is_decided_in_this_method": false}, "notes_on_the_results": {"notes": ["No conductivity was calculated, since the Boltzmann equation needs every phonon to be real.", "There are imaginary modes at 8 of the 8 wavevectors that were calculated. The lowest calculated mode is 68i cm⁻¹ at q = (1/2, 0, 1/2). It has 97% of its kinetic energy on F. F moves furthest. So the crystal would distort at 0 K, unless zero-point motion prevents it. Heat can make such a structure stable, which harmonic phonons can't show.", "The remaining notes are on the crystal's structure and ground state.", "Learned potentials relaxed some other structures of this formula and put them higher, and DFT didn't calculate them, so one may still be lower.", "The magnetic order is undecided, since the lowest states are too close to rank with confidence.", "The gap depends on the order: in r²SCAN+U and on the same k-points, another state, with opposed spins and no net moment, has a gap that is 0.06 eV wider."]}, "run_times": {"this_property": ["Our DFT code, r²SCAN+U single point, 137 runs (spin-polarised): from 16 s (18 atoms, 96 k-points) to 94 s (36 atoms, 48 k-points) on 16 vCPUs (AMD EPYC), summing to 2.1 h.", "Our DFT code, PBEsol+U single point, 4 runs (18 atoms, spin-polarised): from 8 s (24 k-points, light settings) to 10 s (45 k-points) on 4 vCPUs (AMD EPYC), summing to 37 s.", "Our DFT code, PBEsol+U single point (18 atoms, 168 k-points, spin-polarised): 13 s on 16 vCPUs (AMD EPYC).", "Our DFT code, PBEsol+U search for the lowest filling of the orbitals, 2 runs (18 atoms, 12 k-points, spin-polarised, light settings): 7 to 62 s each on 4 vCPUs (AMD EPYC).", "Our DFT code, PBEsol+U relaxation (18 atoms, 45 k-points, spin-polarised, 7 steps): 15 s on 16 vCPUs (AMD EPYC).", "Our DFT code, PBEsol+U single point with band energies, 3 runs (18 atoms, 168 k-points, spin-polarised): from 15 s (bands at 9 k-points) to 31 s (bands at 88 k-points) on 16 vCPUs (AMD EPYC), summing to 62 s.", "Our DFT code, PBEsol+U DFPT permittivity and Born charges with their ground state (18 atoms, 60 k-points, further k-points of its own for the field's response, spin-polarised): 74 s on 16 vCPUs (AMD EPYC).", "phonopy, phonon spectrum and thermal properties from given force constants (18 atoms): 14 s on 4 vCPUs (Intel Xeon).", "phonopy, phonon density of states from given force constants (18 atoms): 4 s on 4 vCPUs (Intel Xeon).", "Together these used 35 vCPU-hours."]}}